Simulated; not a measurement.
{"formula": "Ti5Ir4In", "space_group": "P4/mmm", "property": "magnetic ground state among collinear orders", "method": {"name": "r²SCAN", "program": "dft", "known_error": "On metals with no moment on V to Ni or in an f shell in our tests, it told rightly whether a magnet has a net moment or is an antiferromagnet in 4 of 7, gave moments to 7 of 18 that have no magnetic order, and made weak magnets' moments several times too large. Its competing phases and elements may have used any of our builds. Put on one zero, their energies agreed within 0.13 meV per atom in nine of ten, but about one magnetic run in fifty ended in another state."}, "notes": ["The moments are spins alone, and a site's is that within a sphere whose radius is about 0.4 of its atom's shortest bond.", "A label such as Ti1 counts that element's sites, in the structure's order.", "The values with spin–orbit coupling rest on a further run, with no atom moved and the spins started along c. All the others leave it out.", "The polarisation is averaged over about 0.1 eV.", "r²SCAN can give a metal moments that are too large, or that the real one lacks, and can choose the wrong order."], "caution": "Some of these results are doubtful; see the notes after them.", "structure": {"cell": {"a": 2.934, "c": 18.354}, "sites": [["Ti", "1a", 0, 0, 0], ["Ti", "2g", 0, 0, 0.1892], ["Ti", "2g", 0, 0, 0.3764], ["Ir", "2h", 0.5, 0.5, 0.1002], ["Ir", "2h", 0.5, 0.5, 0.2797], ["In", "1d", 0.5, 0.5, 0.5]], "relaxed_in": "r²SCAN", "starting_structure": "a calculated one from the Alexandria database"}, "values": {"magnetic_order": "ferrimagnetic", "kind_of_order_is_decided_in_this_method": false, "net_moment_μB_per_formula_unit": 0.16, "magnetisation_T": 0.012, "site_moments_μB": {"Ti1": 0.19, "Ti2": [0.03, -0.03], "Ti3": [0.65, -0.65], "Ir1": [0.02, -0.02]}, "spin_polarisation_at_fermi_level_percent": 6, "with_spin_orbit": {"sizes_of_spin_moments_μB": {"Ti": {"from": 0.0, "to": 0.65}}}, "without_it_on_the_same_k_points": {"sizes_of_spin_moments_μB": {"Ti": {"from": 0.0, "to": 0.65}}}, "list_of_orders": [{"order": "the ground state's order (spins opposed in none of the Ti3–Ti3 pairs at 2.93 Å, all at 4.54 Å and half of the Ti1–Ti3 pairs at 6.91 Å)", "energy_meV_per_magnetic_atom": -12.0}, {"order": "spins opposed in none of the Ti3–Ti3 pairs at 2.93 Å, all at 4.54 Å and none of the Ti1–Ti3 pairs at 6.91 Å", "energy_meV_per_magnetic_atom": -12.0}, {"order": "spins opposed in none of the Ti3–Ti3 pairs at 2.93 Å, all at 4.54 Å and all of the Ti1–Ti3 pairs at 6.91 Å", "energy_meV_per_magnetic_atom": -12.0}, {"order": "parallel spins", "energy_meV_per_magnetic_atom": 0}]}, "ground_state": {"method": "r²SCAN", "program": "dft", "energy_above_hull_meV_per_atom": 22}, "notes_on_the_results": {"notes": ["Another order lies about as low in the rougher runs, and the net moment is small, so the kind of order isn't decided.", "By their coarse meshes of k-points, the list's energies can be several meV off.", "Spins are parallel out to 4.15 Å, and opposed in all of the Ti3–Ti3 pairs at 4.54 Å and in all at 5.40 Å. That leaves out the Ti atoms with smaller moments.", "This is the lowest state found from 14 collinear starts. The list's distances and energies, per magnetic atom, are from rougher runs with fewer k-points, on the structure relaxed from parallel spins. With the full k-points, and relaxed only where that promised a gain, this state lies 10.2 meV per magnetic atom below parallel spins. Relaxing this order promised next to no gain, so its structure is the one to which the parallel start relaxed. The list leaves out further states, from +15.3 up. The atoms that count as magnetic here are 2/5 of the Ti."]}}